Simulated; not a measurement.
{"formula": "GdRhPO", "space_group": "P4/nmm", "property": "band gap", "method": {"name": "HSE06, without phonons or spin–orbit coupling", "program": "dft", "known_error": "In our tests HSE06 left no gap in two magnets that are measured to have one of about 1 eV or more."}, "notes": ["The calculation keeps the crystal's symmetry, so it could miss a gap that needs orbitals or charges to order, or atoms to pair.", "Spin–orbit coupling, which is left out, can open a gap in a partly filled 4d or 5d shell.", "The remaining notes are on the crystal's structure and ground state.", "r²SCAN can choose the wrong magnetic order in a metal."], "caution": "Some of these results are doubtful; see the notes after them.", "structure": {"origin_choice": 2, "cell": {"a": 3.962, "c": 8.121}, "sites": [["Gd", "2c", 0.25, 0.25, 0.3619], ["Rh", "2a", 0.75, 0.25, 0], ["P", "2c", 0.25, 0.25, 0.8471], ["O", "2b", 0.75, 0.25, 0.5]], "relaxed_in": "r²SCAN", "starting_structure": "a calculated one from the Open Quantum Materials Database"}, "values": {"band_gap_eV": 0.0}, "ground_state": {"method": "r²SCAN", "program": "dft", "energy_above_hull_meV_per_atom": 0, "band_gap_eV": 0.0, "magnetic_order": "antiferromagnetic", "kind_of_order_is_decided_in_this_method": false}, "notes_on_the_results": {"notes": ["HSE06's state is the lower of two that were found with the d or f orbitals filled differently, by 2 meV per atom.", "The remaining notes are on the crystal's structure and ground state.", "The magnetic order is undecided, since the lowest states are too close to rank with confidence."]}, "run_times": {"this_property": ["HSE06 single point with band energies (16 atoms, 98 k-points, bands at 9 k-points, spin-polarised): 1.7 min on 16 vCPUs (Intel Xeon).", "HSE06 single point with band energies (16 atoms, 98 k-points, bands at 9 k-points, spin-polarised): 1.9 min on 32 vCPUs (Intel Xeon).", "PBEsol+U single point, 2 runs (16 atoms, 16 k-points, spin-polarised): 5 s each on 4 vCPUs (Intel Xeon).", "PBEsol+U search for the lowest filling of the orbitals (16 atoms, 16 k-points, spin-polarised, light settings): 11 s on 4 vCPUs (Intel Xeon).", "Together these used 87 vCPU-minutes."]}}